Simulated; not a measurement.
{"material": "amorphous SiO₂/largely crystalline HfO₂ with an oxide layer of 75% Sc and 25% Mo", "family": "dipole layers between amorphous silica and largely crystalline hafnia", "design": {"dopant": "Sc", "codopant": "Mo", "share": 25}, "added_cations_1e14_per_cm2": {"Mo": 1.81, "Sc": 5.44}, "method": "Learned potentials made this structure. NEP89 quenched the two films, and PET-MAD relaxed them, and then, with every mass set to 25 u, melted the middle of the stack at 5000 K, held it at 3200 K for 4.5 ps, cooled it to 1400 K in 9 ps and then to 100 K, and relaxed it. r²SCAN at 500 eV (PAW, Γ point, dipole correction) then relaxed it for up to 12 steps, towards 0.12 eV/Å. Atoms tagged 0 stayed where the potentials put them, and those tagged 2 moved as one body. The undoped stacks' and crystalline oxides' values were calculated beforehand in the DFT code, with the same PAW files. A threshold shift is the vacuum step of a blank, which is the same stack with a layer of HfO₂, less this stack's.", "check_against_measurements": "This method missed its check: for six elements, differences between mean shifts were 0.32 V off, where 0.25 was allowed and predicting no change gives 0.44. That supports a large change's direction, and not its size. The other quantities are unchecked. No measured shift was compared for Mo. Measured with Sc alone, in other stacks: −0.05 V for a whole film of its oxide, with fixed charge taken out (Adachi et al., ECS Transactions 11(4), 157, 2007).", "limits": "There is no silicon channel, gate metal or fixed charge, and the layer was put at the interface by hand. The potentials have no explicit long-range electrostatics. PET-MAD's energies favour large dipoles more than r²SCAN's do, so it probably exaggerates differences between layers. The slab's free faces can set its gap. The melt's height is fixed by an assumed volume for each oxide, which the added thickness mostly repeats.", "note": "This is one small glass. Its step scatters from glass to glass by 0.6 to 1.2 V, depending on the layer, so only the mean of many is a prediction. A state's shares are as the DFT code divides it among the atoms, and another division would give other shares.", "zero_of_the_shifts": "The blank only adds HfO₂ to HfO₂, which should shift nothing, yet its vacuum step lies 0.26 ± 0.05 V from that of the stack with no layer, for an unknown cause. So the zero of these shifts is unsure by about that much, and those from the blank were mostly more negative than the measured ones. This layer's mean shift is negative from the blank and positive from the stack with no layer, so the calculation doesn't show which way it moves a threshold.", "threshold_shift_of_all_cells_V": {"mean": -0.052, "standard_error": 0.078, "cells": 125, "mean_from_the_stack_with_no_layer": 0.204}, "r2SCAN": {"vacuum_step_hafnia_less_silica_eV": -1.657, "slab_gap_eV": 2.36, "highest_filled_state_shares": {"O": 0.95, "Si": 0.0, "Hf": 0.05, "Sc": 0.0, "Mo": 0.0}, "lowest_empty_state_shares": {"O": 0.39, "Si": 0.01, "Hf": 0.0, "Sc": 0.04, "Mo": 0.55}, "threshold_shift_V": 0.486, "largest_force_left_eV_per_angstrom": 0.064, "dopants": {"Mo": {"effective_coordination_number": 4.01, "oxygen_bond_angstrom": 1.772, "share_of_its_oxygens_on_Si": 0.25, "share_of_its_oxygens_on_Hf": 0.38}, "Sc": {"effective_coordination_number": 4.32, "oxygen_bond_angstrom": 2.024, "share_of_its_oxygens_on_Si": 0.39, "share_of_its_oxygens_on_Hf": 0.52}}, "Si_O_Si_bridges": 41, "oxygens_on_one_Si": 14, "O_O_bonds": 0}, "structure_from_the_learned_potentials": {"cell_angstrom": [10.5, 10.5, 29.0], "elements": "O O O O O Si Si O O O O O O O Si O O Si O O O Si Si Si Si O O Si O O O Si O Si O O O O O O O Si O O O Si O Si O O Si Si O O Si O Si O O Si Si O O O Si O Si O O Si O Si Hf Hf Hf Hf Hf O O O O Hf O O Hf O Hf Hf Hf O O O O Hf O Hf O O O O O O O O O O O O O O O Hf Hf O Hf O Hf O O O Hf O Hf O O O O Hf O Hf O Hf Hf Hf O O O O O O O O O Hf O O O O O O O O O O O Sc O Mo Sc Sc Sc Sc O Mo Sc O O", "tags": "11101111001111100001111010001011000001101101100001000001001011000110000121212121212221212211122211122221221121121221221211112211111121221221221111111111111111111111111", "positions_angstrom": [[2.638, 1.21, 11.861], [2.277, 8.688, 10.583], [2.398, 4.864, 9.854], [6.349, 4.383, 5.625], [6.609, 8.913, 9.204], [3.419, 8.332, 11.681], [2.352, 5.581, 11.293], [2.91, 8.868, 13.081], [3.03, 7.819, 5.978], [0.044, 4.913, 8.356], [10.226, 0.324, 9.881], [8.782, 5.89, 10.859], [4.779, 9.079, 11.193], [6.383, 4.894, 11.32], [10.34, 1.993, 16.016], [4.617, 9.996, 6.146], [5.6, 1.878, 5.632], [1.66, 4.864, 8.412], [2.139, 3.711, 7.38], [3.502, 6.685, 11.592], [6.783, 7.478, 11.456], [6.516, 3.294, 11.467], [2.497, 9.331, 9.135], [7.954, 4.515, 5.89], [7.187, 6.134, 10.657], [3.749, 8.804, 8.326], [10.024, 2.492, 7.311], [2.183, 3.877, 5.759], [6.475, 2.664, 9.971], [4.959, 3.397, 7.705], [1.062, 1.691, 17.044], [9.844, 6.293, 12.072], [3.728, 3.622, 5.329], [8.817, 10.15, 6.026], [9.662, 0.844, 5.294], [1.021, 2.878, 5.164], [1.15, 9.013, 8.324], [2.718, 4.351, 12.382], [6.669, 6.337, 9.128], [2.187, 6.271, 7.817], [0.881, 6.134, 11.516], [2.696, 1.615, 10.308], [5.723, 0.973, 8.104], [9.474, 8.495, 9.777], [2.664, 0.408, 9.255], [6.803, 7.678, 8.177], [1.872, 5.429, 5.35], [10.202, 9.527, 8.808], [5.679, 7.827, 7.007], [10.307, 1.702, 11.987], [5.149, 3.364, 6.077], [10.038, 2.383, 5.683], [9.385, 9.998, 7.527], [8.171, 4.303, 7.505], [5.798, 0.552, 6.522], [4.009, 2.41, 9.863], [9.48, 3.697, 8.253], [8.848, 3.365, 5.143], [9.693, 5.107, 13.164], [4.233, 8.568, 6.812], [6.354, 8.926, 10.832], [9.327, 2.945, 9.711], [7.244, 10.468, 6.142], [8.555, 5.945, 5.373], [9.135, 7.288, 6.092], [1.335, 2.461, 9.964], [5.3, 2.342, 8.894], [8.223, 7.359, 7.451], [0.26, 7.228, 6.27], [1.817, 6.752, 6.306], [8.934, 8.699, 5.291], [10.383, 1.879, 10.364], [0.965, 1.402, 23.42], [2.634, 4.948, 19.33], [3.56, 3.152, 22.336], [2.789, 8.489, 19.192], [8.808, 6.652, 22.312], [3.588, 3.235, 20.205], [2.443, 4.901, 22.04], [4.013, 1.517, 17.722], [7.688, 4.903, 22.028], [7.831, 6.596, 18.314], [4.93, 3.156, 23.809], [7.373, 10.147, 23.846], [6.225, 1.401, 23.432], [1.204, 9.873, 19.134], [3.561, 6.654, 22.333], [5.869, 4.657, 19.846], [8.806, 10.152, 22.311], [2.117, 3.15, 23.857], [6.202, 2.638, 19.717], [3.66, 10.1, 20.22], [9.588, 5.828, 17.516], [6.225, 4.902, 23.429], [10.175, 3.152, 23.787], [0.969, 4.9, 23.422], [0.853, 4.2, 19.05], [7.236, 8.606, 18.145], [2.83, 2.312, 14.313], [4.97, 1.408, 21.85], [4.97, 8.402, 21.849], [7.374, 6.652, 23.843], [2.116, 6.653, 23.849], [8.893, 2.995, 20.169], [7.689, 8.402, 22.025], [10.217, 1.406, 21.831], [6.168, 0.127, 19.704], [5.211, 2.312, 15.065], [10.218, 8.406, 21.832], [1.665, 10.244, 15.111], [8.748, 1.071, 18.101], [6.226, 8.4, 23.427], [0.839, 6.799, 17.076], [7.373, 3.153, 23.845], [0.969, 8.403, 23.42], [3.408, 6.669, 20.187], [3.558, 10.155, 22.332], [4.929, 10.155, 23.804], [1.114, 7.164, 15.228], [2.114, 10.153, 23.853], [0.937, 10.198, 17.047], [6.348, 6.622, 19.806], [7.852, 1.308, 19.765], [6.534, 0.72, 16.891], [10.176, 6.653, 23.787], [4.929, 6.654, 23.809], [2.214, 8.573, 17.178], [5.677, 8.301, 16.518], [8.941, 7.015, 20.003], [8.272, 9.967, 16.898], [4.213, 7.299, 15.586], [10.159, 8.592, 19.743], [8.806, 3.153, 22.312], [4.563, 1.406, 19.733], [2.442, 1.405, 22.037], [10.217, 4.901, 21.834], [9.426, 3.179, 16.568], [2.444, 8.406, 22.039], [4.968, 4.907, 21.849], [8.827, 10.051, 20.26], [10.173, 10.158, 23.786], [7.689, 1.402, 22.034], [4.633, 8.497, 18.314], [9.526, 3.896, 18.434], [5.133, 2.881, 12.345], [7.703, 2.823, 12.4], [4.437, 9.98, 15.632], [0.209, 2.306, 14.465], [9.728, 0.427, 15.847], [2.476, 5.641, 17.363], [1.123, 7.226, 19.185], [9.903, 8.75, 17.519], [4.333, 4.683, 14.62], [7.57, 4.64, 18.689], [7.212, 9.048, 15.534], [1.521, 0.946, 13.482], [9.638, 7.824, 12.531], [3.858, 3.454, 13.489], [9.432, 3.222, 13.143], [4.406, 5.565, 16.514], [2.61, 8.422, 14.96], [9.198, 9.385, 11.473], [7.351, 10.0, 11.474], [4.96, 1.068, 16.242], [5.913, 8.622, 19.884], [6.28, 6.411, 16.868], [4.559, 4.736, 18.395]]}, "structure_after_r2SCAN": {"cell_angstrom": [10.5, 10.5, 29.0], "elements": "O O O O O Si Si O O O O O O O Si O O Si O O O Si Si Si Si O O Si O O O Si O Si O O O O O O O Si O O O Si O Si O O Si Si O O Si O Si O O Si Si O O O Si O Si O O Si O Si Hf Hf Hf Hf Hf O O O O Hf O O Hf O Hf Hf Hf O O O O Hf O Hf O O O O O O O O O O O O O O O Hf Hf O Hf O Hf O O O Hf O Hf O O O O Hf O Hf O Hf Hf Hf O O O O O O O O O Hf O O O O O O O O O O O Sc O Mo Sc Sc Sc Sc O Mo Sc O O", "tags": "11101111001111100001111010001011000001101101100001000001001011000110000121212121212221212211122211122221221121121221221211112211111121221221221111111111111111111111111", "positions_angstrom": [[2.579, 1.188, 11.824], [2.29, 8.778, 10.599], [2.392, 4.852, 9.854], [6.349, 4.383, 5.625], [6.634, 8.933, 9.178], [3.459, 8.361, 11.648], [2.344, 5.639, 11.255], [3.025, 8.807, 13.097], [3.03, 7.819, 5.978], [0.044, 4.913, 8.356], [10.232, 0.336, 9.876], [8.786, 5.94, 10.813], [4.8, 9.125, 11.141], [6.394, 4.952, 11.33], [10.382, 2.305, 16.002], [4.617, 9.996, 6.146], [5.6, 1.878, 5.632], [1.66, 4.864, 8.412], [2.139, 3.711, 7.38], [3.526, 6.72, 11.48], [6.802, 7.531, 11.438], [6.454, 3.353, 11.482], [2.497, 9.36, 9.122], [7.954, 4.515, 5.89], [7.19, 6.179, 10.646], [3.749, 8.804, 8.326], [10.024, 2.492, 7.311], [2.183, 3.877, 5.759], [6.437, 2.699, 9.995], [4.959, 3.397, 7.705], [1.144, 1.948, 16.958], [9.848, 6.365, 12.016], [3.728, 3.622, 5.329], [8.817, 10.15, 6.026], [9.662, 0.844, 5.294], [1.021, 2.878, 5.164], [1.15, 9.013, 8.324], [2.661, 4.464, 12.409], [6.646, 6.349, 9.126], [2.187, 6.271, 7.817], [0.879, 6.225, 11.447], [2.672, 1.617, 10.281], [5.723, 0.973, 8.104], [9.47, 8.514, 9.789], [2.641, 0.442, 9.189], [6.803, 7.678, 8.177], [1.872, 5.429, 5.35], [10.202, 9.527, 8.808], [5.679, 7.827, 7.007], [10.268, 1.752, 11.978], [5.149, 3.364, 6.077], [10.038, 2.383, 5.683], [9.385, 9.998, 7.527], [8.171, 4.303, 7.505], [5.798, 0.552, 6.522], [3.995, 2.405, 9.862], [9.48, 3.697, 8.253], [8.848, 3.365, 5.143], [9.69, 5.176, 13.1], [4.233, 8.568, 6.812], [6.375, 8.974, 10.802], [9.302, 2.955, 9.712], [7.244, 10.468, 6.142], [8.555, 5.945, 5.373], [9.135, 7.288, 6.092], [1.314, 2.478, 9.952], [5.289, 2.342, 8.896], [8.223, 7.359, 7.451], [0.26, 7.228, 6.27], [1.817, 6.752, 6.306], [8.934, 8.699, 5.291], [10.367, 1.894, 10.349], [0.957, 1.777, 23.459], [2.608, 5.298, 19.382], [3.552, 3.527, 22.374], [2.771, 8.84, 19.204], [8.8, 7.027, 22.351], [3.554, 3.593, 20.248], [2.435, 5.275, 22.079], [3.994, 1.893, 17.767], [7.68, 5.278, 22.066], [7.816, 6.946, 18.356], [4.923, 3.531, 23.848], [7.365, 10.521, 23.884], [6.217, 1.775, 23.47], [1.196, 10.212, 19.111], [3.553, 7.028, 22.372], [5.858, 5.031, 19.894], [8.798, 10.526, 22.35], [2.109, 3.524, 23.896], [6.17, 3.01, 19.785], [3.644, 10.453, 20.246], [9.55, 6.152, 17.567], [6.217, 5.276, 23.468], [10.167, 3.526, 23.826], [0.961, 5.274, 23.461], [0.82, 4.559, 19.058], [7.199, 8.964, 18.186], [2.796, 2.472, 14.311], [4.962, 1.783, 21.889], [4.962, 8.777, 21.888], [7.366, 7.027, 23.882], [2.108, 7.027, 23.888], [8.876, 3.368, 20.221], [7.681, 8.776, 22.064], [10.209, 1.78, 21.87], [6.146, 0.495, 19.727], [5.169, 2.663, 15.074], [10.21, 8.781, 21.871], [1.55, 10.402, 15.018], [8.646, 1.556, 18.113], [6.219, 8.774, 23.466], [0.824, 7.068, 17.139], [7.365, 3.528, 23.884], [0.961, 8.778, 23.459], [3.399, 7.033, 20.219], [3.55, 10.53, 22.371], [4.921, 10.53, 23.843], [1.05, 7.377, 15.282], [2.106, 10.527, 23.892], [0.917, 10.463, 17.01], [6.343, 6.995, 19.847], [7.817, 1.695, 19.821], [6.479, 1.096, 16.918], [10.168, 7.028, 23.826], [4.921, 7.028, 23.848], [2.176, 8.847, 17.179], [5.651, 8.629, 16.557], [8.928, 7.392, 20.041], [8.22, 10.355, 16.972], [4.194, 7.598, 15.658], [10.141, 8.957, 19.775], [8.798, 3.528, 22.351], [4.536, 1.774, 19.77], [2.434, 1.779, 22.076], [10.21, 5.275, 21.873], [9.538, 3.534, 16.561], [2.436, 8.78, 22.078], [4.96, 5.281, 21.888], [8.823, 10.435, 20.278], [10.165, 10.532, 23.825], [7.681, 1.776, 22.073], [4.604, 8.852, 18.337], [9.495, 4.206, 18.452], [5.049, 3.044, 12.367], [7.613, 2.845, 12.435], [4.369, 10.335, 15.704], [0.187, 2.536, 14.424], [9.697, 0.767, 15.919], [2.481, 5.96, 17.416], [1.108, 7.572, 19.24], [9.851, 9.11, 17.573], [4.219, 4.966, 14.643], [7.552, 4.992, 18.736], [7.175, 9.454, 15.593], [1.452, 1.159, 13.442], [9.628, 7.874, 12.521], [3.829, 3.655, 13.556], [9.362, 3.314, 13.082], [4.399, 5.859, 16.541], [2.553, 8.607, 14.957], [9.205, 9.442, 11.471], [7.362, 10.058, 11.437], [4.906, 1.424, 16.276], [5.878, 8.992, 19.917], [6.272, 6.753, 16.915], [4.548, 5.095, 18.452]]}, "run_times": ["melt and quench of 2 cells with the learned potential PET-MAD, 64 runs (167 atoms): 2,486 to 5,265 s each on 4 vCPUs (AMD EPYC, Intel Xeon).", "r²SCAN relaxation, 127 runs (167 atoms): 100 to 968 s each on 16 vCPUs (AMD EPYC, Intel Xeon).", "HSE06 single point, 4 runs (167 atoms): 435 to 449 s each on 16 vCPUs (AMD EPYC)."]}